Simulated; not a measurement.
{"formula": "Li6RuN4", "space_group": "P4_2/nmc", "property": "refractive index and optical absorption", "method": {"name": "r²SCAN by independent particles, moved to HSE06's gap, without excitons, local fields, phonons or spin–orbit coupling", "program": "dft", "known_error": "We have no test on magnets, and in our tests on 54 other crystals with direct gaps over 1.2 eV, it missed the refractive index measured below the gap by 3% on average."}, "notes": ["The onsets share the error of HSE06's gap. In our one test on a magnet of a 4d or 5d metal HSE06's gap was about 2 eV wider than the measured one, and in 44 magnetic insulators of 3d metals it missed by 0.7 eV on average.", "The remaining notes are on the crystal's structure and ground state.", "r²SCAN can choose the wrong magnetic order, or give one to a crystal that really has none."], "caution": "Some of these results are doubtful; see the notes after them.", "structure": {"origin_choice": 2, "cell": {"a": 6.605, "c": 4.866}, "sites": [["Li", "4d", 0.25, 0.25, 0.1595], ["Li", "8f", 0.5351, 0.4649, 0.25], ["Ru", "2a", 0.75, 0.25, 0.75], ["N", "8g", 0.25, 0.5056, 0.4438]], "relaxed_in": "r²SCAN", "starting_structure": "a calculated one from the Materials Project"}, "values": {"refractive_index_at_long_wavelengths": 2.56, "electronic_permittivity": 6.56, "refractive_index_at_589_nm": 3.88, "refractive_index_at_589_nm_by_polarisation": {"across c": 4.11, "along c": 3.4}, "birefringence_at_long_wavelengths": 0.315, "birefringence_at_589_nm": 0.713, "abbe_number": null, "onset_of_direct_absorption_at_1_per_μm_eV": 1.81, "onset_above_band_gap_eV": 0.32, "onset_of_direct_absorption_at_10_per_μm_eV": 2.1, "direct_absorption_at_589_nm_per_μm": 11, "efficiency_of_an_ideal_solar_cell_0.5_μm_thick_by_direct_absorption_percent": 21.2}, "ground_state": {"method": "r²SCAN", "program": "dft", "energy_above_hull_meV_per_atom": 0, "magnetic_order": "antiferromagnetic"}, "notes_on_the_results": {"notes": ["Every transition is moved up by 0.99 eV, which makes the least direct gap 1.48 eV, as in HSE06. That is also its band gap.", "The transition across r²SCAN's least direct gap, at Z, is forbidden or nearly so: its Kane energy 2|p|²/m is under 0.01 eV. No transition at that point up to 3.0 eV higher has a mean Kane energy of 1 eV.", "Direct absorption that is under 1 per μm, but can still matter in a thick piece, begins at the least direct gap of 1.48 eV.", "Some polarisation reaches 1 per μm at 1.79 eV, and at 1.93 eV all of them do, a spread of 0.15 eV. By axis, it is first reached at 1.79 eV across c and 1.93 eV along c. In between, the strongest absorption falls back to 1.1 per μm, at 1.93 eV.", "Up to 8 eV, the mean ε₂, smoothed by 0.1 eV, has peaks of 7.7 at 2.2 eV, 7.2 at 3.9 eV, 7.7 at 5.1 eV and 7.0 at 5.7 eV.", "Light of 589 nm lies above the direct gap, so the index there is the real part of a complex one, which we haven't tested and which can change fast with the wavelength. The mean index doesn't rise from 656 nm to 486, where it is 3.06 and 2.67, so it has no Abbe number.", "Sunlight (AM1.5G) offers 29.6 mA/cm² above the band gap of 1.48 eV, of which a film 500 nm thick on a mirror, with no reflection at its front, absorbs 19.6. With only the radiative loss of a perfect absorber with that gap, a film's efficiency would be 21.2%. That is as uncertain as the absorption near the edge.", "The shift exceeds the gap that it corrects, so the strength of the absorption near the edge is uncertain. Where that absorption is strong, the index is uncertain too, even at long wavelengths. In a magnet one shift for all transitions is crude, and those within an ion's own shell, which colour many such crystals, are missing.", "HSE06 can hold up moments and open a false gap in a compound of a 4d or 5d metal that is really a metal, as many ruthenates and molybdates are.", "The remaining notes are on the crystal's structure and ground state.", "Without a U, the gap in r²SCAN of a compound with moments on an open d shell can be several times too narrow.", "The ground state leaves out spin–orbit coupling, which is strong on Ru, and can change or remove the moments, and with them the order and any gap."]}, "run_times": {"this_property": ["HSE06 single point with band energies (22 atoms, 54 k-points, bands at 4 k-points, spin-polarised): 57 s on 16 vCPUs (Intel Xeon).", "r²SCAN single point with independent-particle optics (22 atoms, 180 k-points, 45-point k-mesh for the optics, 117 bands, k·p interpolation between the k-points, spin-polarised): 51 s on 16 vCPUs (Intel Xeon).", "r²SCAN single point with independent-particle optics (22 atoms, 180 k-points, 1 k-point for the optics, 35 empty bands, spin-polarised): 28 s on 16 vCPUs (Intel Xeon).", "Together these used 36 vCPU-minutes."]}}